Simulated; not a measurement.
{"fragment": "COOH", "formula": "CHO2", "covered_by": "PhEt*, 3 in the cell, or 1.8 a nm²", "abbreviations": {"PhEt": "ethylbenzene, C8H10"}, "face": "Ru(10-15)", "about": "Part of a network of reactions for the thermal atomic layer deposition of Ru on itself. The slab was cut from the crystal at rev-vdW-DF2's lattice (a = 2.711, c = 4.276 Å), and is 7.2 Å thick, with its lowest 50% of atoms held. It has narrow (0001) terraces, between steps of both close-packed sorts. In rev-vdW-DF2's tests of this slab with Cl, CO and an adatom, a finer k-mesh than the energies' moved an energy of adsorption by up to 0.01 eV (0.6%), a wider cell (where the site was the same) by 0.01 eV (0.6%), and more held layers by 0.13 eV (7.0%), where the percentages are of those energies' mean size.", "method": "Plane-wave PAW DFT in our DFT code. rev-vdW-DF2 made the structures and vibrations, from starts that learned potentials proposed, and r²SCAN+rVV10, optB88-vdW and RPBE are single points on those structures. optB88-vdW is close kin to rev-vdW-DF2, so their agreement shows little. RPBE has no dispersion, so it binds large fragments too weakly, to the slab and to each other. A star marks what is adsorbed. Energies are electronic, with no zero-point energy unless they say so. PET-MAD ran with D3 dispersion. The slab is Ru100, with its lowest 50 atoms held, in a cell of 1.69 nm² by 25 Å, with a dipole correction. Its k-mesh is 2×2 shifted for structures and 2×2 shifted for energies, which are extrapolated from a Gaussian smearing of 0.2 eV. Each energy had a search for lower electronic states. rev-vdW-DF2's also tested for a magnet, and the other methods have spin only where it found one. In a bond or a structure the slab's atoms are marked (s) and the layer's (l), and z is from the slab's highest atom under the layer alone. Atoms count as bonded within 1.22 times the sum of their covalent radii plus 0.1 Å, and hollows of different stacking aren't told apart. Wavenumbers are with the slab held still, so by the reduced mass the stretch of a bond to one of its atoms is too low, by up to about half where that atom is much the lighter. The layer is held still too, so the stretch of a heavy atom's bond to one of its light atoms can be several times too low. The layer's copies are spectators, and whatever the equation names is added to them. Every structure has that same count, which stay whole on the slab but are arranged anew, and its energy is taken against the layer alone, as its own search arranged it, which needn't be the lowest way. What is added can squeeze the spectators into the rest of a small cell, which can cost more than on a wide face at this coverage. Only a metal atom that is added, bare or in a complex, may bond to spectators, and not if one of its ligands is their like. Any other bond to one counts as another species, and so as another step. Whether such a layer would form, or last at a process's temperature, isn't tested here.", "the_layer_alone_in_rev-vdW-DF2": {"copies_by_their_bonds": {"C to 1 Ru (×6)": 2, "C to 1 Ru (×5)": 1}}, "known_errors": ["Against 9 binding energies of H, O and small molecules on Ru, Rh and Ir, derived from measurements, the mean absolute error was 0.33 eV (29% of the mean size) in rev-vdW-DF2, 0.49 (43%) in r²SCAN+rVV10, 0.33 (29%) in optB88-vdW and 0.29 (25%) in RPBE. In rev-vdW-DF2, all of them were too strong. RPBE's error is mostly that of NH₃ and two alkanes, which it binds too weakly or not at all. In rev-vdW-DF2, 7 differences between them of over 0.2 eV (0.61 on average) were 25% off, and 100% had the right sign. So rev-vdW-DF2 missed our pass mark (0.2 eV and 25%, with differences under 50% off and 85% right in sign). Trends between faces are barely tested. No measured case had a halogen, a precursor or a large ligand, or was on Mo or a compound.", "That check is of clean faces. Among spectators only two values were checked, water's binding among O on Ru and CO's barrier to burning among O on Rh (with 0.44 of a layer, against the measured 0.5), and the mean absolute error was 0.18 eV (20% of the mean size) in rev-vdW-DF2, 0.33 (37%) in r²SCAN+rVV10, 0.18 (21%) in optB88-vdW and 0.27 (30%) in RPBE. These are too few for a pass.", "A lower arrangement may exist. A fragment that is no step's reactant has seldom had such a start.", "Of 161 random states and tops on covered faces, a search twice as long from another seed found one lower by over 0.1 eV for 29 (18%), by 1.12 eV at most, and only a higher one for 25. It found one for 1 of the 2 that had none.", "In 14 random cases with no spin in the narrower cells, VASP's r²SCAN+rVV10 gave the saddles' heights over their two ends within 0.008 eV of this program's on average (1.0% of their mean size), and 0.04 eV at worst."], "search": "The learned potential PET-MAD relaxed 66 starts, and then 32 changes to the lowest. Some were set aside, as it bonded to a spectator (11 starts); it broke up (2 starts); a spectator broke up (1 start). Another learned potential relaxed the lowest again. DFT relaxed 4 of the proposed structures.", "reaction": "2 H2O(g) + CH4(g) → COOH* + 3.5 H2(g)", "its_energy_eV": {"covered": {"rev-vdW-DF2": 0.73, "r²SCAN+rVV10": 0.89, "optB88-vdW": 0.64, "RPBE": 1.34, "range": "0.70 eV, 78% of their mean size (0.25 eV without RPBE)", "signs": "agree"}, "clean": {"rev-vdW-DF2": 0.77, "r²SCAN+rVV10": 0.87, "optB88-vdW": 0.69, "RPBE": 1.49}}, "rise_from_the_clean_face_eV": {"rev-vdW-DF2": -0.03, "r²SCAN+rVV10": 0.03, "optB88-vdW": -0.06, "RPBE": -0.14, "range": "0.17 eV, of values near zero (0.09 eV without RPBE)", "signs": "too near zero to tell"}, "in_rev-vdW-DF2": {"bonded": "O to 1 Ru; C to 1 Ru", "bonded_on_the_clean_face": "O to 1 Ru; C to 1 Ru", "bonds_to_the_slab_Å": {"O1–Ru(s)": [2.15], "C2–Ru(s)": [2.02]}, "own_bonds_Å": {"O1–C2": 1.27, "C2–O3": 1.36, "O3–H4": 0.98}, "bader_charge_e": -0.51, "bader_charges_e": {"O1": -1.12, "C2": 1.13, "O3": -1.08, "H4": 0.56}, "work_function_eV": {"the_layer_alone": 3.6, "with_it": 3.84}, "wavenumbers_cm-1": "49 95 152 236 332 459 611 686 1065 1192 1407 3510", "to_the_nearest_spectators_Å": ["O1–H(l) 2.39", "O3–H(l) 3.02", "C2–H(l) 3.06"], "structure_Å": "O1 0.00 0.00 1.97; C2 -0.45 1.17 1.76; O3 -0.37 2.00 2.84; H4 -0.72 2.86 2.52; Ru(s) -0.08 -0.70 -0.06; Ru(s) -1.28 1.71 0.00; H(l) 1.89 -1.45 2.17; H(l) 1.88 3.69 3.95; H(l) -3.41 1.91 1.55"}, "notes": ["Some of the clean face's values are from a cell of another width."], "run_times": ["a search for a fragment's layers with the learned potential PET-MAD (190 atoms): 4,506 s on 16 vCPUs (AMD EPYC).", "anneals by molecular dynamics, and relaxations with a learned potential, and not DFT (154 atoms): 36 s on one shared H100.", "relaxations with a learned potential, and not DFT, 2 runs (154 to 158 atoms): 2 to 3 s each on one shared H100.", "rev-vdW-DF2 relaxation of a slab in our DFT code, 8 runs (154 to 158 atoms): 622 to 1,296 s each on 16 vCPUs (AMD EPYC, Intel Xeon).", "rev-vdW-DF2 single point on a slab in our DFT code, with a search for lower electronic states, 4 runs (154 to 158 atoms): 62 to 2,156 s each on 16 vCPUs (AMD EPYC, Intel Xeon).", "a search for a fragment's poses with the learned potential PET-MAD (104 atoms): 789 s on 16 vCPUs (Intel Xeon).", "a search for a fragment's poses among spectators with the learned potential PET-MAD (158 atoms): 982 s on 16 vCPUs (Intel Xeon).", "r²SCAN+rVV10 single point on a slab in our DFT code, with a search for lower electronic states, 2 runs (154 to 158 atoms): 324 to 461 s each on 16 vCPUs (AMD EPYC).", "optB88-vdW single point on a slab in our DFT code, with a search for lower electronic states, 2 runs (154 to 158 atoms): 121 to 125 s each on 16 vCPUs (AMD EPYC, Intel Xeon).", "RPBE single point on a slab in our DFT code, with a search for lower electronic states, 2 runs (154 to 158 atoms): 94 to 196 s each on 16 vCPUs (Intel Xeon).", "rev-vdW-DF2 force constants of an adsorbate by finite differences in our DFT code (158 atoms): 892 s on 16 vCPUs (AMD EPYC)."]}